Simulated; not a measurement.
{"formula": "ScIn(PO4)2", "space_group": "I-4m2", "property": "lattice thermal conductivity", "of": {"temperature_K": 600}, "method": {"name": "the phonons' Boltzmann equation with three-phonon, four-phonon and isotope scattering, and wave-like tunnelling between branches, on forces from r²SCAN", "program": "The DFT code, phono3py 4.13 and FourPhonon 1.3, with our own scripts for the force constants", "known_error": "In our test of r²SCAN near 300 K on 44 crystals that are bonded in three dimensions, it lay typically 13% above single crystals' measured values and 50% above polycrystals', and one in ten was off by a factor of 2."}, "notes": ["The crystal is taken as perfectly ordered, and any mixing of its elements on one kind of site, as in a solid solution, would usually lower the conductivity, and greatly if their masses differ widely.", "The conductivity is a mean over directions, for the perfect lattice as it is at 0 K, whether or not that survives to this temperature.", "The force constants were fitted to the forces in 118 randomly displaced supercells, with Born charges found by perturbation theory with r²SCAN.", "The strongest bonds set the cubic forces' share, which says little of a loosely held atom.", "The carriers' medians are weighted by the heat that each mode carries, and that of the free path needn't be the product of the other two. These medians follow whichever modes still carry the heat, so more scattering can raise them.", "Branches are counted from the lowest at each wavevector.", "The phonons' mesh has 686 wavevectors, and a listed mode's share of the heat is that of all its equivalent wavevectors together. The modes nearest Γ also stand for the longer waves that the mesh misses, so their shares, and those of the lowest frequencies, depend on the mesh.", "Tunnelling between branches is in the conductivity, and is left out of the shares of the heat and of the medians.", "An element's sites are numbered in the order in which the structure lists them.", "Wavevectors q are in the reciprocal axes of the conventional cell.", "The remaining notes are on the crystal's structure and ground state.", "The gap in r²SCAN is typically 20 to 30% too narrow, by our tests."], "structure": {"cell": {"a": 6.642, "c": 5.847}, "sites": [["Sc", "2a", 0, 0, 0], ["In", "2c", 0, 0.5, 0.25], ["P", "2b", 0, 0, 0.5], ["P", "2d", 0, 0.5, 0.75], ["O", "8i", 0.177, 0, 0.6698], ["O", "8i", 0.319, 0, 0.0848]], "relaxed_in": "r²SCAN", "starting_structure": "a calculated one, made by putting other elements into a structure from the Materials Project or the Crystallography Open Database and relaxing it with the learned potential PET-OMat"}, "values": {"conductivity_W_per_m_K": 4.9, "conductivity_by_axis_W_per_m_K": {"a": 4.5, "b": 4.5, "c": 5.8}, "isotopically_pure_conductivity_W_per_m_K": 4.9, "conductivity_in_100_nm_grains_W_per_m_K": 4.1, "conductivity_by_axis_within_one_100_nm_grain_W_per_m_K": {"a": 3.7, "b": 3.7, "c": 4.9}, "frequency_below_which_heat_is_carried_in_100_nm_grains_cm-1": {"50%": 104, "90%": 370}, "percent_of_heat_by_the_lowest_three_branches_in_100_nm_grains": 69, "lattice_thermal_diffusivity_mm2_per_s": 1.5, "isochoric_heat_capacity_MJ_per_m3_K": 3.34, "heat_carriers": {"median_free_path_nm": 13, "median_speed_km_per_s": 3.8, "median_lifetime_ps": 3.0, "percent_of_heat_capacity_that_carries_half_the_heat": 1.2}, "frequency_below_which_heat_is_carried_cm-1": {"50%": 95, "90%": 321}, "percent_of_heat_by_frequency_cm-1": {"0 to 100": 52, "100 to 200": 29, "200 to 300": 8, "300 to 400": 5, "400 to 500": 0, "500 to 600": 1, "over 600": 4}, "percent_of_heat_by_branch": {"1": 31, "2": 21, "3": 22, "4": 2, "5": 1, "6": 2, "7 to 36": 21}, "modes_that_carry_the_most_heat": [{"branch": 3, "at": "q = (1/7, 0, 1/7)", "equivalent_wavevectors": 8, "frequency_cm-1": 92, "speed_km_per_s": 8.1, "lifetime_ps": 4.9, "percent_of_heat": 4.5}, {"branch": 1, "at": "q = (1/7, 0, 0)", "equivalent_wavevectors": 4, "frequency_cm-1": 19, "speed_km_per_s": 2.6, "lifetime_ps": 86, "percent_of_heat": 4.3}, {"branch": 3, "at": "q = (0, 0, 1/7)", "equivalent_wavevectors": 2, "frequency_cm-1": 77, "speed_km_per_s": 9.1, "lifetime_ps": 8.4, "percent_of_heat": 3.1}, {"branch": 3, "at": "q = (1/7, 0, 0)", "equivalent_wavevectors": 4, "frequency_cm-1": 56, "speed_km_per_s": 7.6, "lifetime_ps": 7.0, "percent_of_heat": 3.0}, {"branch": 3, "at": "q = (1/7, 1/7, 1/7)", "equivalent_wavevectors": 8, "frequency_cm-1": 101, "speed_km_per_s": 7.5, "lifetime_ps": 3.9, "percent_of_heat": 2.7}, {"branch": 1, "at": "q = (1/7, 0, 1/7)", "equivalent_wavevectors": 8, "frequency_cm-1": 40, "speed_km_per_s": 3.9, "lifetime_ps": 11, "percent_of_heat": 2.4}, {"branch": 2, "at": "q = (1/7, 0, 0)", "equivalent_wavevectors": 4, "frequency_cm-1": 32, "speed_km_per_s": 4.5, "lifetime_ps": 16, "percent_of_heat": 2.3}, {"branch": 2, "at": "q = (1/7, 0, 1/7)", "equivalent_wavevectors": 8, "frequency_cm-1": 52, "speed_km_per_s": 4.7, "lifetime_ps": 6.2, "percent_of_heat": 2.0}], "heat_capacity_weighted_anharmonic_linewidth_percent_of_frequency": 3.0, "cubic_forces_at_classical_thermal_displacements_percent_of_harmonic": 18, "four_phonon_percent_of_heat_carrying_phonons_scattering": 11, "tunnelling_percent_of_conductivity": 13}, "ground_state": {"method": "r²SCAN", "program": "dft", "energy_above_hull_meV_per_atom": 17, "magnetic_order": "none"}, "notes_on_the_results": {"notes": ["The conductivity would be 15% higher without four-phonon scattering, and 1% higher in the relaxation-time approximation.", "Our own correction for the longest sound waves, which phono3py's mesh samples poorly, gives 11% of the conductivity.", "The grains' walls are taken to scatter every phonon. The conductivity in grains includes 0.62 W/(m K) of tunnelling, which was calculated again with the walls' scattering added to the modes' widths. The values by axis within one grain include tunnelling.", "Tunnelling isn't calculated again for the mean values without four-phonon scattering and with one isotope of each element, but is held at 0.62 W/(m K).", "By the fitted force constants, the lowest optical mode at Γ is 119 cm⁻¹, moving the atoms mostly perpendicular to c, with 100% of its kinetic energy on O (52% on O1 and 48% on O2); and the lowest mode of the waves that double the cell, at the zone-boundary point q = (0, 0, 1), is 89 cm⁻¹, moving the atoms mostly perpendicular to c, with 53% of its kinetic energy on In, 23% on O (13% on O1), 12% on P and 12% on Sc. A mode can be low because its atoms are heavy, so these shares needn't show which atom is held most loosely.", "A separate calculation of its harmonic spectrum, by frozen waves, found no imaginary mode at its own wavevectors."]}, "run_times": {"this_property": ["Drawing of randomly displaced supercells: 2 s on 4 vCPUs (AMD EPYC).", "r²SCAN single point, 54 runs: from 7 s to 11 s (both of those: 60 atoms, 9 k-points) on 16 vCPUs (AMD EPYC), summing to 7.5 min.", "r²SCAN single point, 68 runs: from 9 s (48 atoms, 6 k-points) to 24 s (60 atoms, 6 k-points) on 4 vCPUs (AMD EPYC), summing to 17 min.", "r²SCAN DFPT permittivity and Born charges with their ground state (12 atoms, 4×4×4 k-mesh, further k-points of its own for the field's response): 21 s on 4 vCPUs (AMD EPYC).", "phono3py and FourPhonon, phonon Boltzmann transport with three-phonon scattering and randomly sampled four-phonon processes, after a fit of force constants to given forces (12 atoms, 686 three-phonon q-points): 3.6 min on 16 vCPUs (AMD EPYC).", "Together these used 4.1 vCPU-hours."]}}